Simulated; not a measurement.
{"title": "SiH₂Cl₂(g) → SiHCl₂* + H*, at two top atoms that face each other across a trough (bare Si and bare Si) on otherwise H-covered Si(110)", "sort": "dissociative adsorption", "process": "epitaxy on Si from the vapour, or its doping, pretreatment or contamination", "equation": "SiH₂Cl₂(g) → SiHCl₂* + H*", "surface": "H-covered Si(110): unreconstructed. Each dangling bond bears H, except at the reacting site. The site is two top atoms that face each other across a trough (Si and Si), which are bare. What it costs to uncover a site isn't counted. In the equation, * marks a group on the surface.", "molecules": ["dichlorosilane"], "series": [{"series": "dissociative adsorption, as the site changes (reaction: SiH₂Cl₂(g) → SiHCl₂* + H*; crystal: Si; face: (110); cover of the other sites: H)", "what_changes": "the site", "here": "at two top atoms that face each other across a trough (bare Si and bare Si)"}, {"series": "dissociative adsorption, as the reaction changes (crystal: Si; face: (110); cover of the other sites: H; at two top atoms that face each other across a trough (bare Si and bare Si))", "what_changes": "the reaction", "here": "SiH₂Cl₂(g) → SiHCl₂* + H*"}], "method": {"slab": "The slab has 5 atomic layers, and was built at the bulk's r²SCAN+rVV10 lattice constants. Its lowest layer is held, as is the underside's ending of H. The top's reconstruction and cover were chosen, and weren't tested against others. For this record DFT relaxed all but the 24 held atoms of the slab's 82 (Si₆₀H₂₂), in a periodic cell of 11.53 by 10.87 Å at 90° (1.25 nm²) that is 27.5 Å high.", "dft": "Plane-wave PAW DFT in our DFT code, with a cutoff of 510 eV (around which the plane waves fade out), a 2×2 mesh of k-points shifted from Γ by 0.5 and 0.5 of a step, Gaussian smearing of 0.02 eV and a dipole correction. Each gas is one molecule in a box, at the same cutoff. Structures were converged on r²SCAN+rVV10's own forces, to 0.03 eV/Å unless a doubt says otherwise, by our optimiser, in which a learned potential only chooses the next point. Each energy is then a single point with a search for lower electronic states, magnetic ones included. The values in HSE06-D3(BJ), rev-vdW-DF2 and RPBE are such single points on r²SCAN+rVV10's structures, and not those methods' own minima or saddles. RPBE has no dispersion term, so can put a state that dispersion binds, as it does a large adsorbed molecule, far too high.", "search": "Paths were searched with the potential PET-MAD (PET-MAD-S 1.6, learned from r²SCAN without spin), with D3(BJ) added. From 2 choices of reacting atoms it relaxed 100 poses with the bonds half made, tried to climb from 6 of them to saddles, and drove the bonds from 10 other starts, and found 11 paths, repeats included. 2 of the lowest paths were then tried in DFT. The record gives one that runs downhill from the gas if there is one, and otherwise the lowest, preferring those without side reactions. Each saddle has a negative curvature in DFT, and was followed down on both sides. A lower path, or another reaction altogether, may exist. Any barrier between the gas and the path's start wasn't searched for in DFT.", "zero_point_terms": "They are harmonic, from the vibrations of 17 atoms at and around the reacting bonds, with all the others held. Each is for r²SCAN+rVV10's own states, and needn't suit a method whose value is between others."}, "known_errors": ["This sort of step missed our check against measurements. Against 3 measured activation energies of hydrides' and HCl's sticking on Si(001) and Ge(001), with zero-point terms added and the lowest of our mechanisms for each, r²SCAN+rVV10 was off by 0.33 eV on average (98% of their mean size), and too low in each. On the same structures the error was 0.26 eV (77%) in HSE06-D3(BJ), 0.21 eV (62%) in rev-vdW-DF2, 0.19 eV (57%) in RPBE. An apparent activation energy of sticking is only a rough measure of the saddle's energy from the gas.", "In 94 random steps of this kind, a second search with two to four times the tries found a path more than 0.1 eV lower, or one with no barrier, in 6, where barriers averaged 1.0 eV. Six slower ones hadn't ended, and neither search can find a mechanism that wasn't among its routes.", "On our structures, mostly of non-metals, VASP's single points repeated 133 of r²SCAN+rVV10's barriers to 0.008 eV on average (1% of their mean size), and 159 reaction energies to 0.012 eV (1%). A finer k-mesh moved such values by under 0.01 eV on average (under 1%), and by 0.17 eV at most.", "Energies are electronic ones, extrapolated to no smearing, with no zero-point, thermal or entropy terms and no spin–orbit coupling. They hold for this slab and coverage, and the slab's size wasn't varied for this case."], "doubts": ["Some of these results are doubtful; see the notes after them."], "reacting_bonds": {"site_and_mechanism": "SiHCl₂ goes to a surface Si atom and H to the other", "bonds_to_form": ["Si83–Si8", "H86–Si5"], "bonds_to_break": ["Si83–H86"]}, "outcome": "One saddle was found on the path.", "values": [{"quantity": "barrier", "definition": "The energy of the saddle less that of the path's start.", "eV": {"r²SCAN+rVV10": 0.06, "HSE06-D3(BJ)": 0.04, "rev-vdW-DF2": -0.04, "RPBE": 0.2}, "agreement": "The slab's 3 methods with dispersion disagree on the sign, and span 0.10 eV.", "zero_point_term_to_add_eV": {"r²SCAN+rVV10": -0.05}}, {"quantity": "saddle's energy from the gas", "definition": "The energy of the saddle less that of the reactants apart. It's negative where the saddle lies below the gas's level.", "eV": {"r²SCAN+rVV10": -0.22, "HSE06-D3(BJ)": -0.41, "rev-vdW-DF2": -0.32, "RPBE": 0.42}, "agreement": "The slab's 3 methods with dispersion agree on the sign, and span 0.19 eV, or 86% of r²SCAN+rVV10's value. RPBE, without dispersion, has the opposite sign to r²SCAN+rVV10.", "zero_point_term_to_add_eV": {"r²SCAN+rVV10": -0.04}}, {"quantity": "reverse barrier", "definition": "The energy of the saddle less that of the path's end.", "eV": {"r²SCAN+rVV10": 2.11, "HSE06-D3(BJ)": 2.13, "rev-vdW-DF2": 2.02, "RPBE": 2.07}, "agreement": "The slab's 3 methods with dispersion span 0.11 eV, or 5% of r²SCAN+rVV10's value.", "zero_point_term_to_add_eV": {"r²SCAN+rVV10": -0.07}}, {"quantity": "largest rise", "definition": "Each method's own largest rise from one state to a later one, between the reactants and the products, among the states that it calculated. In r²SCAN+rVV10 it's from the path's start to the saddle.", "eV": {"r²SCAN+rVV10": 0.06, "HSE06-D3(BJ)": 0.04, "rev-vdW-DF2": 0.0, "RPBE": 0.42}, "agreement": "The slab's 3 methods with dispersion span 0.06 eV.", "zero_point_term_to_add_eV": {"r²SCAN+rVV10": -0.05}}, {"quantity": "adsorption energy", "definition": "The energy of the path's start less that of the reactants apart. It's negative where the gas binds, before it reacts. Only places near the reacting sites were searched.", "eV": {"r²SCAN+rVV10": -0.28, "HSE06-D3(BJ)": -0.46, "rev-vdW-DF2": -0.27, "RPBE": 0.22}, "agreement": "The slab's 3 methods with dispersion agree on the sign, and span 0.19 eV, or 68% of r²SCAN+rVV10's value. RPBE, without dispersion, has the opposite sign to r²SCAN+rVV10.", "zero_point_term_to_add_eV": {"r²SCAN+rVV10": 0.0}}, {"quantity": "reaction energy", "definition": "The energy of the path's end less that of the reactants apart. It's negative where the step releases energy. The product is the minimum in which this path ends, and may not be the lowest.", "eV": {"r²SCAN+rVV10": -2.33, "HSE06-D3(BJ)": -2.54, "rev-vdW-DF2": -2.34, "RPBE": -1.66}, "agreement": "The slab's 3 methods with dispersion agree on the sign, and span 0.21 eV, or 9% of r²SCAN+rVV10's value. RPBE, without dispersion, has the same sign as r²SCAN+rVV10.", "zero_point_term_to_add_eV": {"r²SCAN+rVV10": 0.03}}, {"quantity": "reaction energy to the lowest product found", "definition": "The same equation's energy, to the lowest product of a separate search over sites and conformers, which a learned potential proposed and DFT relaxed. No path to that product was calculated. This case's series take this value. Its route or site, before it relaxed: SiHCl₂ goes to a surface Si atom and H to the other. In it Si5 is bonded to H86, Si3, Si17 and Si2; Si8 is bonded to Si11, Si10, Si20 and Si83; Si83 is bonded to H87, Cl84, Cl85 and Si8; H86 is bonded to Si5.", "eV": {"r²SCAN+rVV10": -2.45, "HSE06-D3(BJ)": -2.66, "rev-vdW-DF2": -2.45, "RPBE": -1.71}, "agreement": "The slab's 3 methods with dispersion agree on the sign, and span 0.21 eV, or 9% of r²SCAN+rVV10's value. RPBE, without dispersion, has the same sign as r²SCAN+rVV10."}], "rate_constants": {"about": "log₁₀ of rates in s⁻¹ over one saddle at one site, by harmonic transition-state theory. Each takes its method's energies, and r²SCAN+rVV10's quantum vibrations of the atoms that the zero-point terms cover, with those under 50 cm⁻¹ raised to that. The spread is that of the methods with dispersion. It isn't the whole error, since tunnelling, other paths, anharmonic motion and the other atoms' entropy are left out. None is given where a barrier is too low for the theory, or from a molecule that the method binds by under 3kT. They haven't been checked against measurements, and aren't rates of growth or etching.", "tables": [{"of": "From the gas over the saddle. It's for a free site and an ideal gas at 1 Torr, and holds while adsorbed molecules mostly desorb again. None is given where they would mostly fill the site.", "rates": [{"celsius": 400, "log10_per_second": {"r²SCAN+rVV10": 3.1, "HSE06-D3(BJ)": 4.5, "rev-vdW-DF2": 3.8, "RPBE": -1.7}, "spread_in_decades": 1.4}, {"celsius": 600, "log10_per_second": {"r²SCAN+rVV10": 2.8, "HSE06-D3(BJ)": 4.0, "rev-vdW-DF2": 3.4, "RPBE": -0.8}, "spread_in_decades": 1.2}, {"celsius": 800, "log10_per_second": {"r²SCAN+rVV10": 2.7, "HSE06-D3(BJ)": 3.7, "rev-vdW-DF2": 3.2, "RPBE": -0.2}, "spread_in_decades": 1.0}, {"celsius": 1000, "log10_per_second": {"r²SCAN+rVV10": 2.7, "HSE06-D3(BJ)": 3.5, "rev-vdW-DF2": 3.1, "RPBE": 0.2}, "spread_in_decades": 0.8}]}, {"of": "Backwards from the path's end over the saddle.", "rates": [{"celsius": 400, "log10_per_second": {"r²SCAN+rVV10": -2.0, "HSE06-D3(BJ)": -2.1, "rev-vdW-DF2": -1.3, "RPBE": -1.7}, "spread_in_decades": 0.8}, {"celsius": 600, "log10_per_second": {"r²SCAN+rVV10": 1.6, "HSE06-D3(BJ)": 1.5, "rev-vdW-DF2": 2.1, "RPBE": 1.8}, "spread_in_decades": 0.6}, {"celsius": 800, "log10_per_second": {"r²SCAN+rVV10": 3.8, "HSE06-D3(BJ)": 3.8, "rev-vdW-DF2": 4.2, "RPBE": 4.0}, "spread_in_decades": 0.4}, {"celsius": 1000, "log10_per_second": {"r²SCAN+rVV10": 5.4, "HSE06-D3(BJ)": 5.3, "rev-vdW-DF2": 5.7, "RPBE": 5.5}, "spread_in_decades": 0.4}]}]}, "notes": ["In the potential, 10 of the 11 paths that were found reached the product with no saddle."], "states": {"about": "All of these are r²SCAN+rVV10's, unless a key names another method. An atom's number is its place in the cell, and a bonded neighbour is any atom within about 1.3 times the sum of the covalent radii, which at a saddle can be a mere contact. Energies count from the surface before the step, with any arriving gas far away. An imaginary wavenumber is from DFT's curvature along a direction that the optimiser's model gave, so its size is a lower limit. Stiff vibrations are the harmonic ones above 1300 cm⁻¹, of the atoms around the reacting bonds alone. Bader's charges are left out where their basins were doubtful, and on a slab with covalent bonds between like atoms, where their signs can mislead. Löwdin's are on another scale, and are too positive by the electrons that their orbitals miss, as their mean shows. Atoms' moments are Hirshfeld's. A slab's gap and edges are those of the whole thin slab at its k-points, surface states and underside included, so they aren't the material's own. Those points omit Γ, so they can overstate even the slab's gap, and serve only to compare states. Where a molecule has no bound empty level, its LUMO is a state of its box. The dipole is the whole cell's, and is positive where its positive end is on top.", "in_order": [{"state": "the surface before the step", "is": "a minimum", "stiff_vibrations_per_cm": [2148, 2149, 2152, 2157], "bonded_neighbours_Å": {"Si5": "Si2 2.33, Si17 2.33, Si3 2.33", "Si8": "Si11 2.33, Si20 2.33, Si10 2.33"}, "loewdin_charges_e": {"Si5": 0.02, "Si8": 0.02, "mean of all atoms": 0.04}, "moments_muB": {"cell": 0.0, "Si8": -0.57, "Si5": 0.57}, "gap_eV": {"r²SCAN+rVV10": 1.21, "HSE06-D3(BJ)": 1.55}, "band_edges_from_the_vacuum_eV": {"r²SCAN+rVV10": {"highest_filled": -5.09, "lowest_empty": -3.88}, "HSE06-D3(BJ)": {"highest_filled": -5.27, "lowest_empty": -3.73}}, "dipole_e_Å": -0.02}, {"state": "the arriving gas", "is": "a molecule of SiH₂Cl₂", "lengths_Å": {"Si83–H86": 1.47}, "stiff_vibrations_per_cm": [2268, 2280], "bonded_neighbours_Å": {"Si83": "H86 1.47, H87 1.47, Cl84 2.04, Cl85 2.04", "H86": "Si83 1.47"}, "loewdin_charges_e": {"Si83": 0.97, "H86": -0.08, "mean of all atoms": 0.07}, "homo_lumo_gap_eV": {"r²SCAN+rVV10": 7.38, "HSE06-D3(BJ)": 8.03}}, {"state": "the path's start", "is": "a minimum", "energy_eV": -0.28, "lengths_Å": {"Si83–Si8": 3.51, "H86–Si5": 2.87, "Si83–H86": 1.48}, "stiff_vibrations_per_cm": [2150, 2152, 2154, 2163, 2204, 2258], "bonded_neighbours_Å": {"Si5": "Si3 2.32, Si2 2.33, Si17 2.33", "Si8": "Si10 2.32, Si11 2.32, Si20 2.33", "Si83": "H87 1.47, H86 1.48, Cl84 2.05, Cl85 2.05", "H86": "Si83 1.48"}, "loewdin_charges_e": {"Si5": 0.02, "Si8": 0.01, "Si83": 0.92, "H86": -0.11, "mean of all atoms": 0.04}, "moments_muB": {"cell": 0.0, "Si5": 0.55, "Si8": -0.52}, "gap_eV": {"r²SCAN+rVV10": 1.13, "HSE06-D3(BJ)": 1.46}, "dipole_e_Å": -0.22}, {"state": "the saddle", "is": "a saddle", "energy_eV": -0.22, "lengths_Å": {"Si83–Si8": 2.99, "H86–Si5": 2.25, "Si83–H86": 1.54}, "angles_deg": {"H86–Si83–Si8": 66, "Si83–H86–Si5": 146}, "imaginary_wavenumber_per_cm": 237, "stiff_vibrations_per_cm": [1713, 2151, 2155, 2160, 2166, 2240], "bonded_neighbours_Å": {"Si5": "Si2 2.33, Si17 2.33, Si3 2.34", "Si8": "Si11 2.33, Si20 2.33, Si10 2.34", "Si83": "H87 1.47, H86 1.54, Cl85 2.05, Cl84 2.07", "H86": "Si83 1.54"}, "loewdin_charges_e": {"Si5": 0.05, "Si8": 0.01, "Si83": 0.85, "H86": -0.1, "mean of all atoms": 0.04}, "moments_muB": {"cell": 0.0, "Si5": 0.42, "Si8": -0.37}, "gap_eV": {"r²SCAN+rVV10": 0.88, "HSE06-D3(BJ)": 1.15}, "dipole_e_Å": -0.27}, {"state": "the path's end", "is": "a minimum", "energy_eV": -2.33, "lengths_Å": {"Si83–Si8": 2.36, "H86–Si5": 1.49, "Si83–H86": 3.71}, "stiff_vibrations_per_cm": [2149, 2151, 2163, 2171, 2211, 2237], "bonded_neighbours_Å": {"Si5": "H86 1.49, Si3 2.34, Si17 2.34, Si2 2.35", "Si8": "Si11 2.35, Si10 2.36, Si83 2.36, Si20 2.37", "Si83": "H87 1.48, Cl84 2.05, Cl85 2.06, Si8 2.36", "H86": "Si5 1.49"}, "loewdin_charges_e": {"Si5": 0.14, "Si8": -0.03, "Si83": 0.79, "H86": -0.05, "mean of all atoms": 0.04}, "gap_eV": {"r²SCAN+rVV10": 2.05, "HSE06-D3(BJ)": 2.48}, "dipole_e_Å": -0.23}]}, "structures": {"about": "Positions in Å of the reacting groups and the atoms that hold them, with the vacuum along +z. The slab is periodic in its plane, so two bonded atoms may be printed a cell apart. The minima and saddles are r²SCAN+rVV10's.", "the path's start": "Si2 3.85 1.37 14.90; Si3 7.70 1.36 14.89; Si5 5.78 2.67 14.83; Si8 3.84 6.87 14.80; Si10 1.91 8.15 14.89; Si11 5.77 8.15 14.89; Si17 5.77 4.08 12.97; Si20 3.84 5.43 12.97; Si83 3.82 5.08 17.82; Cl84 3.63 3.65 19.27; Cl85 5.08 6.56 18.47; H86 4.42 4.44 16.64; H87 2.49 5.67 17.58", "the saddle": "Si2 3.84 1.37 14.89; Si3 7.68 1.40 14.91; Si5 5.74 2.71 14.84; Si8 3.86 6.81 14.85; Si10 1.93 8.13 14.90; Si11 5.78 8.14 14.89; Si17 5.77 4.08 12.96; Si20 3.84 5.44 12.97; Si83 4.18 4.99 17.20; Cl84 4.28 3.25 18.31; Cl85 5.39 6.35 18.15; H86 4.84 4.47 15.91; H87 2.77 5.39 17.32", "the path's end": "Si2 3.86 1.37 14.89; Si3 7.71 1.34 14.86; Si5 5.80 2.68 14.85; Si8 3.84 6.84 14.94; Si10 1.90 8.18 14.85; Si11 5.77 8.17 14.89; Si17 5.77 4.07 12.97; Si20 3.84 5.42 13.03; Si83 3.46 6.17 17.17; Cl84 4.57 4.68 18.05; Cl85 3.80 7.88 18.26; H86 5.86 3.57 16.04; H87 2.05 5.80 17.39"}, "notes_on_the_results": {"doubts": ["One of the potential's lowest adsorbed complexes reacted as DFT relaxed it, by this step or another, so there may be a way with no barrier, or a deeper well before the saddle."]}, "run_times": ["relaxations with the learned potential PET-MAD and D3(BJ) (82 atoms): 25 s on 8 vCPUs (AMD EPYC).", "r²SCAN+rVV10 relaxation in our DFT code, with the learned potential PET-MAD choosing the steps, 10 runs (82 to 87 atoms): 34 to 647 s each on 16 vCPUs (AMD EPYC, Intel Xeon).", "r²SCAN+rVV10 single point in our DFT code, with a search for lower electronic states, 13 runs (82 to 87 atoms): 99 to 218 s each on 16 vCPUs (AMD EPYC, AMD EPYC 9755, Intel Xeon).", "search for the step's paths with the learned potential PET-MAD and D3(BJ) (87 atoms): 953 s on 16 vCPUs (AMD EPYC).", "r²SCAN+rVV10 relaxation of a molecule in our DFT code, with the learned potential PET-MAD choosing the steps (5 atoms): 17 s on 8 vCPUs (AMD EPYC).", "r²SCAN+rVV10 single point of a molecule in our DFT code, with a search for lower electronic states (5 atoms): 21 s on 8 vCPUs (AMD EPYC).", "r²SCAN+rVV10 search for saddles and their ends in our DFT code, with the learned potential PET-MAD choosing the steps (87 atoms): 2,776 s on 16 vCPUs (Intel Xeon).", "search for the lowest product with the learned potential PET-MAD and D3(BJ) (87 atoms): 273 s on 16 vCPUs (Intel Xeon).", "rev-vdW-DF2 single point in our DFT code, with a search for lower electronic states, 2 runs (82 to 87 atoms): 79 to 84 s each on 16 vCPUs (AMD EPYC, AMD EPYC 9755).", "RPBE single point in our DFT code, with a search for lower electronic states, 2 runs (82 to 87 atoms): 71 to 82 s each on 16 vCPUs (AMD EPYC, AMD EPYC 9755).", "HSE06-D3(BJ) single point in our DFT code, with a search for lower electronic states (87 atoms): 20 s on one H100.", "ωB97M-V single point in our DFT code, with a search for lower electronic states (87 atoms): 48 s on one H100.", "rev-vdW-DF2 single point of a molecule in our DFT code, with a search for lower electronic states (5 atoms): 11 s on 8 vCPUs (AMD EPYC).", "RPBE single point of a molecule in our DFT code, with a search for lower electronic states (5 atoms): 7 s on 8 vCPUs (AMD EPYC).", "HSE06-D3(BJ) single point of a molecule in our DFT code, with a search for lower electronic states (5 atoms): 16 s on 8 vCPUs (AMD EPYC).", "HSE06-D3(BJ) single point in our DFT code, with a search for lower electronic states (82 atoms): 15 s on one H200.", "rev-vdW-DF2 single points on 3 structures in our DFT code, with a search for lower electronic states (87 atoms): 315 s on 16 vCPUs (AMD EPYC).", "RPBE single points on 3 structures in our DFT code, with a search for lower electronic states (87 atoms): 218 s on 16 vCPUs (AMD EPYC).", "HSE06-D3(BJ) single points on 3 structures in our DFT code, with a search for lower electronic states (87 atoms): 40 s on one H200.", "r²SCAN+rVV10 force constants by finite differences in our DFT code, 4 runs (82 to 87 atoms): 907 to 3,735 s each on 16 vCPUs (AMD EPYC).", "r²SCAN+rVV10 force constants by finite differences in our DFT code (5 atoms): 58 s on 8 vCPUs (AMD EPYC)."]}